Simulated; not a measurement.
{"formula": "Na2SO3", "space_group": "P-3", "property": "effective masses", "method": {"name": "r²SCAN without spin–orbit coupling or phonons, as the bare bands' conductivity masses, averaged over each edge's carriers at 300 K", "program": "The DFT code and BoltzTraP2 26.3.1", "known_error": "We have no test on bands as narrow as its holes', whose masses depend strongly on the functional, and whose real carriers often hop as small polarons, while in our tests the electrons' masses of 12 semiconductors were 8% off HSE06's."}, "notes": ["A carrier's mass is the harmonic mean over directions.", "The distance to the next band is the least at one k-point, among the states within 0.1 eV of the edge.", "Coordinates of k are in the reciprocal axes of the conventional cell.", "The remaining notes are on the crystal's structure and ground state.", "The gap in r²SCAN is typically 20 to 30% too narrow, by our tests."], "caution": "The crystal's structure or ground state is in some doubt; see the notes after the results.", "structure": {"cell": {"a": 5.45, "c": 6.051}, "sites": [["Na", "1a", 0, 0, 0], ["Na", "1b", 0, 0, 0.5], ["Na", "2d", "1/3", "2/3", 0.1598], ["S", "2d", "1/3", "2/3", 0.664], ["O", "6g", 0.1213, 0.3809, 0.7669]], "relaxed_in": "r²SCAN", "starting_structure": "a calculated one from the Materials Project"}, "values": {"electron_mass_mₑ": 1.5, "electron_masses_by_direction_mₑ": {"in the ab plane": 1.6, "along c": 1.3}, "electron_density_of_states_mass_mₑ": 2.3, "effective_density_of_conduction_states_at_300_K_per_cm3": 8.6e+19, "conduction_bottom_at": "near k = (0.33, 0.33, 0.13)", "distance_to_the_next_conduction_band_eV": 0.67, "hole_mass_mₑ": 5.3, "hole_masses_by_direction_mₑ": {"in the ab plane": 6.8, "along c": 3.7}, "hole_density_of_states_mass_mₑ": 5.2, "effective_density_of_valence_states_at_300_K_per_cm3": 3e+20, "valence_top_at": "A", "distance_to_the_next_valence_band_eV": 0.52}, "ground_state": {"method": "r²SCAN", "program": "dft", "energy_above_hull_meV_per_atom": 69, "magnetic_order": "none"}, "notes_on_the_results": {"notes": ["The remaining notes are on the crystal's structure and ground state.", "Learned potentials relaxed some other structures of this formula and put them higher, and DFT didn't calculate them, so one may still be lower."]}, "run_times": {"this_property": ["r²SCAN single point with band energies, 3 runs (12 atoms, 72 k-points): from 6 s (bands at 1 k-point) to 12 s (bands at 68 k-points) on 4 vCPUs (AMD EPYC), summing to 29 s.", "r²SCAN single point with band energies, 3 runs (12 atoms, 72 k-points): from 9 s (bands at 320 k-points) to 15 s (bands at 293 k-points) on 16 vCPUs (AMD EPYC), summing to 37 s.", "BoltzTraP2, band interpolation and Boltzmann transport (12 atoms, 4 bands, 407 irreducible k-points): 5 s on 4 vCPUs (AMD EPYC).", "Together these used 12 vCPU-minutes."]}}